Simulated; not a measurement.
{"formula": "CsVO3", "space_group": "Pbcm", "property": "an insulator's gap by GW with its levels iterated, and r²SCAN's screening held", "method": {"name": "evGW₀, starting from the crystal as relaxed in r²SCAN", "program": "VASP 6.6.1; our DFT code", "as_run": ["evGW₀, by VASP on top of our DFT code's G₀W₀, on the structure that r²SCAN relaxed in our DFT code, without spin–orbit coupling or phonons. The levels in G are iterated, while the orbitals and the screening stay r²SCAN's."], "by_quantity": ["band gap, least direct gap: evGW₀"], "in_general": "The quasiparticle levels are put back into the Green's function until they reproduce themselves, while the orbitals and the screening stay r²SCAN's. That suits s and p semiconductors, and fails where r²SCAN's bands are poor. Spin–orbit coupling and phonons are left out. On nine simple solids it missed measured gaps, with phonons' effect removed, by 0.1 eV on average and 0.4 at worst. Those tests extrapolated the basis, where this calculation takes our DFT code's correction for it, and their errors needn't hold where compact d or f levels form a band edge. Our DFT code calculates the first step and VASP the further cycles. Our own scripts extrapolate the first step in k-points, apply our DFT code's correction for the incomplete basis, add the cycles' change, and interpolate onto denser bands."}, "notes": ["evGW₀, by VASP on top of our DFT code's G₀W₀, on the structure that r²SCAN relaxed in our DFT code, without spin–orbit coupling or phonons. The levels in G are iterated, while the orbitals and the screening stay r²SCAN's."], "caution": "Some of these results are doubtful; see the notes after them.", "values": {"band_gap_by_evGW₀_in_eV": 6.04, "least_direct_gap_by_evGW₀_in_eV": 6.06}, "structure": {"cell": {"a": 5.458, "b": 12.305, "c": 5.783}, "sites": [["Cs", "4d", 0.0859, 0.0977, 0.25], ["V", "4d", 0.4494, 0.8279, 0.25], ["O", "4c", 0.4588, 0.25, 0], ["O", "4d", 0.1514, 0.8471, 0.25], ["O", "4d", 0.4102, 0.4451, 0.25]], "relaxed_in": "r²SCAN", "starting_structure": "a measured one from the Crystallography Open Database"}, "notes_on_the_results": {"notes": ["Band gap by evGW₀: 6.04 eV, indirect, from a point near k = (0.5, 0, 0.36) to the zone-boundary point k = (0.5, 0, 0). The least direct gap is 6.06 eV, at the zone-boundary point k = (0.5, 0, 0). Other k-points, in another valley or along a flat band, lie so near an edge in energy that whether the gap is direct is too close to tell. Taken at face value, the valence band is 0.02 eV lower at the zone-boundary point k = (0.5, 0.5, 0.5) than at a point near k = (0.5, 0, 0.36), and the conduction band is 0.03 eV higher at Γ than at the zone-boundary point k = (0.5, 0, 0). Here k is in the reciprocal axes of the conventional cell.", "Between the two edge states r²SCAN gives a gap of 3.49 eV, one step of GW from it gives 5.45 and evGW₀ gives 6.04.", "One step keeps only the share Z of the correction, 0.74 at the top and 0.75 at the bottom.", "Convergence: the first step is our DFT code's, extrapolated in its k-mesh, and with that program's own correction for its incomplete basis, which VASP's cycles lack. What the cycles add to it is VASP's, on 4 k-points with the screening cut off at 100 eV. The numerical error is about ±0.28 eV, its largest part from the first step. That error's share from the basis isn't measured for this crystal, but is taken as 40% of G₀W₀'s correction for it, and at least 0.25 eV, with more for the cycles.", "The compact d levels of V converge very slowly with the basis in GW, so where they form a band edge, the gap rests on our DFT code's correction for that basis, and may be off by a few tenths of an eV. But its accuracy isn't established for V, where the error may be larger."], "on_the_method": {"caveats": ["The compact d levels of V converge very slowly with the basis in GW, so where they form a band edge, the gap rests on our DFT code's correction for that basis, and may be off by a few tenths of an eV. But its accuracy isn't established for V, where the error may be larger.", "The numerical error is about ±0.28 eV, its largest part from the first step. That error's share from the basis isn't measured for this crystal, but is taken as 40% of G₀W₀'s correction for it, and at least 0.25 eV, with more for the cycles."], "uncertainty_of_the_calculation": {"band gap": "0.28 eV"}}}, "run_times": {"this_calculation": ["Our DFT code, G₀W₀@r²SCAN quasiparticle energies with their ground state (20 atoms, 8 k-points, 962 bands, 100 eV screening cutoff): 88 s on 4 vCPUs (AMD EPYC).", "Our DFT code, G₀W₀@r²SCAN quasiparticle energies with their ground state (20 atoms, 18 k-points, 962 bands, 100 eV screening cutoff): 67 s on 16 vCPUs (Intel Xeon).", "Our DFT code, G₀W₀@r²SCAN quasiparticle energies without the basis correction, with their ground state (20 atoms, 18 k-points, 962 bands, 100 eV screening cutoff): 1.7 min on 16 vCPUs (Intel Xeon).", "Our DFT code, G₀W₀@r²SCAN quasiparticle energies with the basis correction, with their ground state (20 atoms, 18 k-points, 592 bands, 101 eV screening cutoff): 85 s on 16 vCPUs (Intel Xeon).", "Our DFT code, r²SCAN single point with band energies, 2 runs (20 atoms, 24 k-points): 8 s (bands at 1 k-point) and 11 s (bands at 7 k-points) on 4 vCPUs (AMD EPYC)."]}}